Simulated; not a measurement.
{"subject": "A step of wet etching: the Si–N bond of Si(OH)₃–N(CH₃)₂, attacked in water by HF with H₃O⁺, with 3 further water molecules", "context": "The cluster is a free molecule that stands for one site of SiCN, with no lattice to hold it. The etchant is met in acidified HF. Clusters and etchants are crossed systematically, so this needn't be a workable etch, and one step's rate isn't a film's etch rate.", "cluster_smiles": "C[N:2](C)[Si:1](O)(O)O", "etchant_smiles": "[FH:3].[OH3+]", "numbered_atoms": "1 is the centre, 2 leaves it, and 3 or an atom like it attacks. Protons on N, O, S and halogens are free to move, so the names are of the starting forms.", "total_charge": 1, "method": {"search": "A learned potential (OrbMol-v2), with a correction for the solvent that we fitted to DFT, searched at random for the complexes, intermediates and saddles, with protons passing directly or by way of the other molecules. It kept only paths on which the named etchant breaks the named bond, though a water may bind the centre too, and which leave the cluster's other bonds whole. So an attack by another of the molecules, on another bond or on a capping group may be faster. Most of that search ran on a quicker network that we taught to copy the potential, which then refined the lowest. All structures are closed shells, so no path by way of radicals, or of the solid's own electrons and holes, was searched.", "structures_and_vibrations": "B3LYP-D4 in PySCF, in a C-PCM continuum of water with SMD's radii (but at least 2 Å for metals), then converged the lowest candidates, followed each saddle downhill to both its ends by relaxations in short steps, and gave the vibrations, by differences of its forces. Its basis is def2-SVP on H to F, and def2-TZVP on heavier atoms without the main groups' f functions, with diffuse functions on N, chalcogens and halogens. Every structure, vibration and energy here is from DFT or beyond. ", "energies": "Final energies are single points by PySCF, in the def2-TZVPD basis with density fitting, in SMD's continuum of water at 25 °C, with SMD18's radii for Br and I and at least 2 Å for each metal. Elements past Kr have def2's scalar-relativistic core potentials, and there is no other relativity, no spin–orbit coupling and no counterpoise correction. The second continuum is C-PCM, with 1.2 times the van der Waals radii (1.32 Å for H, and at least 2.4 Å for metals) and no surface tensions. The values in a vacuum are on the same structures. There most ions with two or more negative charges don't bind their last electrons, which only the basis holds in. CCSD(T) is a composite estimate of its basis limit in a vacuum, with ωB97M-V's solvation energy added: Hartree–Fock in quadruple zeta, MP2's correlation extrapolated from triple and quadruple zeta (both by PySCF), and Psi4's DLPNO-CCSD(T) less its local MP2 in triple zeta, with its normal cut-offs, but for a tight one on pairs and looser ones on triples. The bases are jun-cc-pV(n+d)Z for H, B to F and Al to Cl, cc-pwCVnZ for the d block, and aug-cc-pwCVnZ less its highest diffuse shell for the heavier p block, with core potentials from Cu on. The d block's outer cores and the heavier p block's d shells are correlated, and other cores are frozen. On 14 small reactions of ours, the local approximation was 0.014 eV (0.6% of their mean size) from canonical CCSD(T) on average, and at most 0.04 eV (3%), and bound every complex a little too weakly.", "charges_and_bond_orders": "Charges, Wiberg's bond orders (both in intrinsic atomic orbitals) and frontier levels are ωB97M-V's in SMD. Atoms are numbered by their lines in that point's own structure, and angles are in degrees.", "free_energies": "A free energy adds to each method's energy the zero-point and thermal terms of a rigid rotor and harmonic oscillator, with Grimme's free-rotor entropy for soft modes, at 1 mol/L. Each state is the lowest arrangement that was found for it, with no symmetry number or entropy of conformers, so values are for one bond. Changes of conformer and of hydrogen bonds, the moves of protons away from an intermediate's centre or within the reactants' and products' complexes, and a metal's uptake of water are all taken to be fast.", "barriers_and_rates": "The barrier is the largest rise in free energy along the path, from the separate reactants, their complex, or any intermediate that is reached before that rise's top. B3LYP-D4, with estimated thermal terms, judges which minima off the path are so reached. But where such a minimum seemed deep enough to raise the barrier, and its way in lay within about 30 kJ/mol of that top, ωB97M-V at 25 °C settles it for all methods. Every method's barrier is along the path that is lowest by ωB97M-V, which needn't be its own lowest. Rates are Eyring's, with no tunnelling or recrossing. The continuum is that of pure water at 25 °C at every temperature, which is a rough stand-in for a hot or concentrated bath, and its own entropy is counted in the energy. Bringing molecules together costs a gas's entropy here, so a barrier from the separate reactants probably grows too fast with temperature, by roughly 15 kJ/mol in 100 K, and these rates give no reliable activation energy."}, "known_errors": "These calculations missed their check against measurements, in every method. On 31 measured rates of molecules in water, ωB97M-V's barriers are 13 kJ/mol (17%) off on average, which is over a hundredfold in rate. It orders 49 of 53 clearly different pairs of molecules' rates rightly, but its differences are about as far off as the measured ones are large. Against 19 etch rates of Si, Ge and their compounds, each taken as one site's barrier, it's 27 kJ/mol (30%) off, and orders only 16 of 21 clear pairs rightly, so it doesn't predict selectivities. Its 22 activation energies are 30 kJ/mol (51%) too low on average. No molecule tested an oxidation, fluoride's attack on Si, or any bond of Si or Ge but Si–O, and nothing tested HfO₂, ZrO₂, a low-k film or any III–V compound but AlN. For Si–N bonds, ωB97M-V's barriers are 38 kJ/mol (40%) too low on average against six etch rates of silicon nitride, and they wrongly make it faster than silica in dilute HF. In our own tests, three new searches in place of the one, with an earlier and less thorough way of following them up, moved 102 barriers by 4 kJ/mol (6%) on average, 13 of them by over 10, and by at most 26. Converging and vibrating the structures again in a triple-zeta basis on every atom moved 21 smaller cases' barriers by 1.2 kJ/mol (1.4%) on average, and by at most 4. The forces leave out the grid's response. Adding it, on a finer grid, moved 34 structures' free energies by 0.3 kJ/mol on average (0.4% of a typical barrier), and by at most 3.", "separate_reactants": {"about": "The zero of every level is the cluster alone at 1 mol/L, and the etchant together with its waters at 1 mol/L, each in the continuum. That leaves out the coming together of HF and H₃O⁺ from a dilute bath, whose free energy is +21 kJ/mol by ωB97M-V at 1 mol/L, from three waters round each.", "cluster": {"centre": "Si4", "centre's_charge": 1.89, "centre's_neighbours": [{"atoms": "Si4–N2", "group": "N(C)(C), which leaves", "length_ang": 1.695, "bond_order": 0.79, "charge": -0.72, "hydrogen_bonds_accepted": 0}, {"atoms": "Si4–O5", "group": "OH", "length_ang": 1.651, "bond_order": 0.72, "charge": -0.92, "hydrogen_bonds_accepted": 0, "angle_from_the_leaving_atom": 117}, {"atoms": "Si4–O6", "group": "OH", "length_ang": 1.644, "bond_order": 0.74, "charge": -0.92, "hydrogen_bonds_accepted": 0, "angle_from_the_leaving_atom": 107}, {"atoms": "Si4–O7", "group": "OH", "length_ang": 1.646, "bond_order": 0.74, "charge": -0.91, "hydrogen_bonds_accepted": 0, "angle_from_the_leaving_atom": 110}], "highest_filled_eV": -8.751, "lowest_empty_eV": 0.744}, "etchant_with_its_waters": {"molecules": "HF + H₃O⁺ + 3 H₂O", "highest_filled_eV": -12.274, "imaginary_modes_counted_as_real_per_cm": ["30i"]}}, "mechanism": "associative: the centre takes a new group, and the bond breaks afterwards", "lowest_path_found": [{"point": "the reactants' complex", "molecules": "SiC₂H₁₀NO₃⁺ + HF + 4 H₂O", "free_energy_at_25_C_kJ_per_mol": {"ωB97M-V": -40.2, "PBE0-D3(BJ)": -42.4, "r²SCAN-D4": -44.9, "LC-ωPBE-D3(BJ)": -39.0, "ωB97M-V in C-PCM": -47.8}, "energy_without_thermal_terms_by_ωB97M-V_kJ_per_mol": -110.9, "centre": "Si4", "centre's_charge": 1.93, "centre's_neighbours": [{"atoms": "Si4–N2", "group": "NH(C)(C), which leaves", "length_ang": 1.851, "bond_order": 0.51, "charge": -0.52, "hydrogen_bonds_accepted": 0}, {"atoms": "Si4–O5", "group": "OH", "length_ang": 1.608, "bond_order": 0.82, "charge": -0.92, "hydrogen_bonds_accepted": 0, "angle_from_the_leaving_atom": 106}, {"atoms": "Si4–O6", "group": "OH", "length_ang": 1.619, "bond_order": 0.79, "charge": -0.9, "hydrogen_bonds_accepted": 0, "angle_from_the_leaving_atom": 107}, {"atoms": "Si4–O7", "group": "OH", "length_ang": 1.604, "bond_order": 0.83, "charge": -0.92, "hydrogen_bonds_accepted": 0, "angle_from_the_leaving_atom": 107}]}, {"point": "saddle 1", "what": "Between the two ends of its descents, Si4–F8 forms and H22 moves from F8 to O9.", "unstable_mode_per_cm": "216i", "that_mode_mostly_changes": ["Si4–F8", "F8–H22", "O9–H22"], "free_energy_at_25_C_kJ_per_mol": {"ωB97M-V": -23.4, "PBE0-D3(BJ)": -13.1, "r²SCAN-D4": -23.1, "LC-ωPBE-D3(BJ)": -15.8, "ωB97M-V in C-PCM": -26.0}, "energy_without_thermal_terms_by_ωB97M-V_kJ_per_mol": -100.2, "centre": "Si4", "centre's_charge": 1.89, "centre's_neighbours": [{"atoms": "Si4–N2", "group": "NH(C)(C), which leaves", "length_ang": 1.884, "bond_order": 0.49, "charge": -0.49, "hydrogen_bonds_accepted": 0}, {"atoms": "Si4–O5", "group": "OH", "length_ang": 1.63, "bond_order": 0.78, "charge": -0.9, "hydrogen_bonds_accepted": 0, "angle_from_the_leaving_atom": 95}, {"atoms": "Si4–O6", "group": "OH", "length_ang": 1.621, "bond_order": 0.79, "charge": -0.92, "hydrogen_bonds_accepted": 0, "angle_from_the_leaving_atom": 100}, {"atoms": "Si4–O7", "group": "OH", "length_ang": 1.624, "bond_order": 0.78, "charge": -0.89, "hydrogen_bonds_accepted": 1, "angle_from_the_leaving_atom": 96}, {"atoms": "Si4–F8", "group": "F", "length_ang": 2.333, "bond_order": 0.17, "charge": -0.61, "hydrogen_bonds_accepted": 1, "angle_from_the_leaving_atom": 173}], "other_changing_bonds": [{"atoms": "F8–H22", "length_ang": 1.199, "bond_order": 0.35}, {"atoms": "O9–H22", "length_ang": 1.154, "bond_order": 0.47}]}, {"point": "intermediate 1", "what": "an adduct", "molecules": "SiC₂H₁₀NO₃F + H₃O⁺ + 3 H₂O", "free_energy_at_25_C_kJ_per_mol": {"ωB97M-V": -73.1, "PBE0-D3(BJ)": -65.5, "r²SCAN-D4": -70.9, "LC-ωPBE-D3(BJ)": -70.3, "ωB97M-V in C-PCM": -67.7}, "energy_without_thermal_terms_by_ωB97M-V_kJ_per_mol": -157.3, "centre": "Si4", "centre's_charge": 1.9, "centre's_neighbours": [{"atoms": "Si4–N2", "group": "NH(C)(C), which leaves", "length_ang": 1.985, "bond_order": 0.41, "charge": -0.47, "hydrogen_bonds_accepted": 0}, {"atoms": "Si4–O5", "group": "OH", "length_ang": 1.675, "bond_order": 0.68, "charge": -0.88, "hydrogen_bonds_accepted": 1, "angle_from_the_leaving_atom": 87}, {"atoms": "Si4–O6", "group": "OH", "length_ang": 1.675, "bond_order": 0.68, "charge": -0.88, "hydrogen_bonds_accepted": 1, "angle_from_the_leaving_atom": 87}, {"atoms": "Si4–O7", "group": "OH", "length_ang": 1.66, "bond_order": 0.73, "charge": -0.91, "hydrogen_bonds_accepted": 0, "angle_from_the_leaving_atom": 87}, {"atoms": "Si4–F8", "group": "F", "length_ang": 1.709, "bond_order": 0.52, "charge": -0.64, "hydrogen_bonds_accepted": 0, "angle_from_the_leaving_atom": 179}]}, {"point": "saddle 2", "what": "Between the two ends of its descents, Si4–N2 breaks and H21 moves from O7 to N2.", "unstable_mode_per_cm": "112i", "that_mode_mostly_changes": ["N2–H21", "N2–Si4"], "free_energy_at_25_C_kJ_per_mol": {"ωB97M-V": -40.6, "PBE0-D3(BJ)": -32.9, "r²SCAN-D4": -40.0, "LC-ωPBE-D3(BJ)": -29.5, "ωB97M-V in C-PCM": -29.0}, "energy_without_thermal_terms_by_ωB97M-V_kJ_per_mol": -117.7, "centre": "Si4", "centre's_charge": 1.99, "centre's_neighbours": [{"atoms": "Si4–N2", "group": "NH(C)(C), which leaves", "length_ang": 2.877, "bond_order": 0.07, "charge": -0.51, "hydrogen_bonds_accepted": 0}, {"atoms": "Si4–O5", "group": "OH", "length_ang": 1.612, "bond_order": 0.8, "charge": -0.92, "hydrogen_bonds_accepted": 0, "angle_from_the_leaving_atom": 80}, {"atoms": "Si4–O6", "group": "OH", "length_ang": 1.648, "bond_order": 0.7, "charge": -0.87, "hydrogen_bonds_accepted": 1, "angle_from_the_leaving_atom": 77}, {"atoms": "Si4–O7", "group": "OH", "length_ang": 1.629, "bond_order": 0.77, "charge": -0.9, "hydrogen_bonds_accepted": 0, "angle_from_the_leaving_atom": 75}, {"atoms": "Si4–F8", "group": "F", "length_ang": 1.62, "bond_order": 0.6, "charge": -0.6, "hydrogen_bonds_accepted": 0, "angle_from_the_leaving_atom": 174}], "other_changing_bonds": [{"atoms": "N2–H21", "length_ang": 2.251, "bond_order": 0}]}, {"point": "the products' complex", "molecules": "SiH₃O₃F + C₂H₈N⁺ + 4 H₂O", "free_energy_at_25_C_kJ_per_mol": {"ωB97M-V": -132.1, "PBE0-D3(BJ)": -127.5, "r²SCAN-D4": -130.4, "LC-ωPBE-D3(BJ)": -124.9, "ωB97M-V in C-PCM": -139.8}, "energy_without_thermal_terms_by_ωB97M-V_kJ_per_mol": -211.0, "centre": "Si4", "centre's_charge": 1.99, "centre's_neighbours": [{"atoms": "Si4–N2", "group": "NH₂(C)(C), which leaves", "length_ang": 3.755, "bond_order": 0, "charge": -0.33, "hydrogen_bonds_accepted": 0}, {"atoms": "Si4–O5", "group": "OH", "length_ang": 1.615, "bond_order": 0.8, "charge": -0.93, "hydrogen_bonds_accepted": 0}, {"atoms": "Si4–O6", "group": "OH", "length_ang": 1.626, "bond_order": 0.76, "charge": -0.92, "hydrogen_bonds_accepted": 1}, {"atoms": "Si4–O7", "group": "OH", "length_ang": 1.624, "bond_order": 0.77, "charge": -0.92, "hydrogen_bonds_accepted": 1}, {"atoms": "Si4–F8", "group": "F", "length_ang": 1.611, "bond_order": 0.62, "charge": -0.59, "hydrogen_bonds_accepted": 0}]}], "barrier": {"at_25_C_kJ_per_mol": {"ωB97M-V": 32.5, "PBE0-D3(BJ)": 32.6, "r²SCAN-D4": 31.0, "LC-ωPBE-D3(BJ)": 40.7, "ωB97M-V in C-PCM": 38.8}, "range_over_the_methods_kJ_per_mol": 9.7, "that_range_as_percent_of_ωB97M-V's_barrier": 30, "by_ωB97M-V_it_runs": "from intermediate 1 to saddle 2", "its_parts_by_ωB97M-V_kJ_per_mol": {"energy_in_a_vacuum": 79.2, "the_continuum": -39.6, "zero_point_energy": -6.6, "thermal_enthalpy": -0.2, "minus_T_times_entropy": -0.3}, "the_same_rise_by_the_structures'_B3LYP-D4_kJ_per_mol": 27.5}, "rates": [{"celsius": 25, "barrier_by_ωB97M-V_kJ_per_mol": 32.5, "log10_of_the_rate_per_second_with_1_mol_per_L_of_etchant_with_its_parts_together": {"ωB97M-V": 7.1, "PBE0-D3(BJ)": 7.1, "r²SCAN-D4": 7.4, "LC-ωPBE-D3(BJ)": 5.7, "ωB97M-V in C-PCM": 6.0}}, {"celsius": 80, "barrier_by_ωB97M-V_kJ_per_mol": 32.4, "log10_of_the_rate_per_second_with_1_mol_per_L_of_etchant_with_its_parts_together": {"ωB97M-V": 8.1, "PBE0-D3(BJ)": 8.1, "r²SCAN-D4": 8.3, "LC-ωPBE-D3(BJ)": 6.9, "ωB97M-V in C-PCM": 7.2}}], "net_reaction": {"about": "That bond's reaction with the neutral reagent, between separate molecules in the continuum with no explicit water, each at 1 mol/L but for water, which is pure. Against eight measured equilibria, ωB97M-V's net reactions are 28 kJ/mol (109%) too favourable for the four in which HF replaces a borate's OH, and 6 (47%) off on average for the rest. Against the NBS tables (Wagman et al., J. Phys. Chem. Ref. Data 11, Suppl. 2, 1982), ωB97M-V in SMD hydrates a lone HF 14 kJ/mol (43%) too weakly, and a water 4 kJ/mol (16%) too strongly, which by itself makes the side with HF too high.", "smiles": "CN(C)[Si](O)(O)O + F >> CNC + O[Si](O)(O)F", "free_energy_at_25_C_kJ_per_mol": {"ωB97M-V": -96.8, "PBE0-D3(BJ)": -93.7, "r²SCAN-D4": -102.7, "LC-ωPBE-D3(BJ)": -91.7, "CCSD(T)": -97.5, "ωB97M-V in C-PCM": -88.8}, "energy_without_thermal_terms_by_ωB97M-V_kJ_per_mol": -89.8}, "other_saddles_or_held_points": {"about": "These are the structures' own B3LYP-D4 energies, with no thermal terms, above the reactants' complex. None is on the paths above.", "list": [{"between": ["the products' complex", "an adduct"], "is_a_saddle": true, "energy_kJ_per_mol": 34.7, "changing_bonds_ang": ["N–Si 2.71", "O–H 1.49", "O–H 1.45", "O–H 1.04", "O–H 1.06"]}, {"between": ["intermediate 1", "an adduct"], "is_a_saddle": true, "energy_kJ_per_mol": 55.2, "changing_bonds_ang": ["O–H 2.60"]}]}, "starts_in_the_search": 9568, "series": ["Si(OH)₃ bound to N, in which what changes is the group that leaves", "Si(OH)₃–N(CH₃)₂ with each etchant"], "structures_ang": {"the separate cluster": ["C -0.734 -1.609 0.202", "N -0.436 -0.232 -0.171", "C -1.621 0.531 -0.548", "Si 1.054 0.529 0.104", "O 1.184 1.485 1.444", "O 1.303 1.565 -1.148", "O 2.243 -0.597 0.274", "H 0.183 -2.155 0.464", "H -1.419 -1.657 1.071", "H -1.221 -2.142 -0.635", "H -2.350 0.585 0.283", "H -2.131 0.061 -1.409", "H -1.355 1.558 -0.833", "H 1.069 1.070 2.311", "H 1.915 2.305 -1.016", "H 2.316 -1.298 -0.391"], "the reactants' complex": ["C 0.847 -2.482 -0.743", "N 0.541 -1.565 0.401", "C 1.069 -2.108 1.693", "Si -1.246 -1.092 0.504", "O -1.336 0.018 1.665", "O -2.065 -2.439 0.876", "O -1.701 -0.675 -0.976", "F 2.042 0.796 -0.071", "O -1.315 3.545 -0.063", "O 1.380 1.285 -2.275", "O 0.341 2.072 1.581", "O -1.204 1.712 -1.994", "H 0.530 -2.008 -1.678", "H 1.929 -2.666 -0.763", "H 0.312 -3.429 -0.598", "H 0.881 -1.383 2.494", "H 0.567 -3.057 1.917", "H 2.149 -2.276 1.587", "H -0.726 0.810 1.691", "H -2.029 -2.814 1.769", "H -1.541 0.236 -1.359", "H 1.074 -0.688 0.222", "H -0.733 3.105 0.600", "H 1.510 0.507 -2.843", "H -2.183 3.609 0.365", "H 0.389 1.458 -2.249", "H 1.745 1.020 -1.124", "H 1.082 1.709 1.042", "H 0.733 2.392 2.408", "H -1.727 1.974 -2.768", "H -1.317 2.435 -1.310"], "saddle 1": ["C -0.038 -2.109 -1.653", "N 0.022 -0.741 -2.249", "C 1.312 -0.537 -2.977", "Si -0.401 0.635 -1.034", "O -0.395 1.811 -2.162", "O -1.861 0.126 -0.547", "O 0.855 0.384 -0.034", "F -0.825 2.518 0.276", "O -0.974 1.908 2.539", "O 1.677 1.597 2.281", "O -1.923 -0.513 2.100", "O 0.487 -1.716 1.928", "H 0.077 -2.851 -2.454", "H -1.002 -2.246 -1.151", "H 0.779 -2.217 -0.930", "H 1.432 -1.335 -3.721", "H 1.300 0.439 -3.474", "H 2.135 -0.579 -2.253", "H -0.609 2.695 -1.825", "H -1.997 -0.116 0.403", "H 1.102 0.969 0.720", "H -0.949 2.246 1.436", "H -0.721 -0.703 -2.960", "H -0.007 1.760 2.714", "H -1.391 0.994 2.516", "H 2.179 2.428 2.272", "H 2.231 0.967 2.769", "H -1.121 -1.098 2.141", "H -2.635 -0.965 2.578", "H 0.511 -2.614 1.566", "H 0.749 -1.138 1.183"], "intermediate 1": ["C -0.383 -0.886 1.855", "N 0.053 0.204 0.942", "C 1.377 0.728 1.371", "Si -1.315 1.604 0.614", "O -0.266 2.242 -0.526", "O -2.332 0.378 0.098", "O -1.190 1.994 2.222", "F -2.490 2.809 0.316", "O 0.721 -1.534 -2.192", "O 2.097 -2.732 -0.348", "O -1.721 -1.734 -1.504", "O 1.316 0.943 -2.309", "H -0.555 -0.468 2.854", "H 0.404 -1.651 1.914", "H -1.306 -1.336 1.480", "H 1.280 1.173 2.369", "H 2.103 -0.096 1.412", "H 1.724 1.487 0.663", "H -0.594 3.042 -0.963", "H -3.219 0.679 -0.152", "H -1.765 2.720 2.506", "H 2.240 1.104 -2.058", "H 2.139 -2.221 0.477", "H -0.276 -1.605 -1.925", "H 0.201 -0.230 0.025", "H 1.274 -1.982 -1.465", "H 3.023 -2.875 -0.602", "H -2.318 -1.696 -2.267", "H -1.971 -0.965 -0.930", "H 0.772 1.440 -1.646", "H 0.978 -0.534 -2.228"], "saddle 2": ["C 0.845 -1.895 0.856", "N 0.971 -0.518 0.391", "C 2.186 -0.271 -0.377", "Si 0.231 1.502 2.302", "O 0.378 2.407 0.976", "O -1.117 0.557 2.225", "O 1.575 0.811 2.910", "F -0.081 2.565 3.483", "O -1.837 -1.766 -1.364", "O -2.480 0.272 -0.009", "O -0.922 1.830 -1.347", "O -0.142 -0.246 -2.934", "H -0.107 -2.021 1.391", "H 1.664 -2.130 1.557", "H 0.886 -2.636 0.032", "H 2.302 -0.957 -1.241", "H 2.187 0.763 -0.751", "H 3.070 -0.401 0.269", "H -0.025 2.163 0.107", "H -1.507 0.209 3.043", "H 1.933 0.126 2.322", "H -0.390 -0.208 -3.872", "H -1.985 0.973 -0.562", "H -1.170 -1.349 -1.962", "H 0.163 -0.294 -0.188", "H -2.027 0.293 0.888", "H -2.244 -0.628 -0.479", "H -0.565 1.180 -2.004", "H -1.237 2.597 -1.850", "H 0.804 -0.468 -2.932", "H -1.360 -2.460 -0.882"], "the products' complex": ["C 0.295 -0.968 -1.663", "N 0.767 -1.590 -0.400", "C 1.724 -2.709 -0.576", "Si -0.096 1.197 1.964", "O -0.585 -0.072 2.836", "O 1.258 0.834 1.138", "O -1.286 1.747 1.006", "F 0.260 2.327 3.055", "O 1.969 2.158 -1.086", "O -3.106 -0.165 0.067", "O -0.632 3.109 -1.146", "O -1.522 -2.022 1.225", "H -0.224 -1.726 -2.261", "H -0.390 -0.148 -1.414", "H 1.162 -0.579 -2.214", "H 2.005 -3.089 0.414", "H 2.612 -2.341 -1.105", "H 1.240 -3.502 -1.160", "H -0.933 -0.865 2.348", "H 1.190 -0.850 0.189", "H -1.063 2.308 0.200", "H 2.721 2.770 -1.032", "H -0.060 -1.917 0.145", "H 1.547 1.368 0.351", "H 2.194 1.533 -1.795", "H -2.552 0.577 0.397", "H -3.982 -0.019 0.454", "H -0.664 4.072 -1.034", "H 0.324 2.887 -1.232", "H -2.233 -1.483 0.788", "H -1.939 -2.839 1.538"]}, "run_times": ["search by a learned potential (OrbMol-v2) plus a model of solvation (31 atoms): 659 s on 32 vCPUs (Intel Xeon).", "convergence of saddles, with the descents to their ends, by B3LYP-D4 in C-PCM water, in PySCF, 4 runs (31 atoms): 629 to 1,268 s each on 8 vCPUs (AMD EPYC, Intel Xeon).", "relaxation of the lowest candidates by B3LYP-D4 in C-PCM water, in PySCF, 3 runs (31 atoms): 770 to 1,158 s each on 8 vCPUs (AMD EPYC, Intel Xeon).", "vibrations by B3LYP-D4 in C-PCM water, in PySCF, 5 runs (31 atoms): 525 to 704 s each on 32 vCPUs (AMD EPYC).", "def2-TZVPD single points in PySCF, in four functionals in SMD water, and in ωB97M-V also in C-PCM and a vacuum, 7 runs (31 atoms): 540 to 1,047 s each on 8 vCPUs (AMD EPYC, Intel Xeon).", "search by a learned potential (OrbMol-v2) plus a model of solvation, 2 runs (15 to 16 atoms): 71 to 392 s each on 16 vCPUs (AMD EPYC).", "relaxation of the lowest candidates by B3LYP-D4 in C-PCM water, in PySCF, 5 runs (2 to 16 atoms): 12 to 198 s each on 4 vCPUs (AMD EPYC, Intel Xeon).", "vibrations by B3LYP-D4 in C-PCM water, in PySCF (16 atoms): 126 s on 16 vCPUs (AMD EPYC).", "vibrations by B3LYP-D4 in C-PCM water, in PySCF, 4 runs (2 to 15 atoms): 7 to 311 s each on 4 vCPUs (AMD EPYC).", "search by a learned potential (OrbMol-v2) plus a model of solvation, 3 runs (2 to 10 atoms): 11 to 142 s each on 4 vCPUs (AMD EPYC).", "def2-TZVPD single points in PySCF, in four functionals in SMD water, and in ωB97M-V also in C-PCM and a vacuum, 5 runs (2 to 16 atoms): 11 to 210 s each on 4 vCPUs (AMD EPYC, Intel Xeon)."]}